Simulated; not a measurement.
{"formula": "Pt2CuSn", "space_group": "P4/mmm", "property": "Mössbauer parameters", "of": {"nucleus": "119Sn"}, "method": {"name": "r²SCAN", "program": "dft", "known_error": "In our tests its isomer shifts missed 27 measured ones by 0.12 mm/s on average, and its splittings were typically a quarter off, and too large for tin(II)."}, "notes": ["The parameters are for atoms at rest. Velocities are for the γ ray of 23.87 keV. The splitting has the sign of eQVzz, for the excited level's tabulated quadrupole moment Q of −132 mb (Stone, IAEA, INDC(NDS)-0833, 2021).", "The isomer shift is against CaSnO₃ or SnO₂, from the density at the nucleus by a straight line that is fitted to the measured shifts of 27 sites. How well it ranks similar crystals hasn't been tested.", "Spin–orbit coupling is left out, which can move the gradients at and beside Pt and Sn. In our tests it moved some heavy elements' by next to nothing, and Bi's in Bi₂Se₃ by over half."], "caution": "The crystal's structure or ground state is in some doubt; see the notes after the results.", "structure": {"cell": {"a": 4.01, "c": 3.867}, "sites": [["Pt", "2e", 0, 0.5, 0.5], ["Cu", "1a", 0, 0, 0], ["Sn", "1c", 0.5, 0.5, 0]], "relaxed_in": "r²SCAN", "starting_structure": "a calculated one from the Alexandria database"}, "values": {"sites": {"Sn": {"isomer_shift_mm_per_s": 1.34, "quadrupole_splitting_mm_per_s": 0.42, "Vzz_1e21_V_per_m2": -5.02, "asymmetry": 0, "Vzz_axis": "along c"}}}, "ground_state": {"method": "r²SCAN", "program": "dft", "energy_above_hull_meV_per_atom": 60, "magnetic_order": "none"}, "notes_on_the_results": {"notes": ["By Löwdin's projections, Sn's valence shell holds 1.43 s and 2.82 p electrons, of which the p orbital along the axis of Vzz holds 0.95 electrons, and the two across it 0.93 each on average. These counts move charge from anions to cations, so they compare only between sites with like neighbours, and to about 0.03 electron. In our tests an imbalance of under 0.2 electron followed the gradient poorly. In a few test crystals an s electron was worth about +3.6 mm/s of shift, and a p electron −0.4.", "The remaining notes are on the crystal's structure and ground state.", "Another structure of this formula, one from Alexandria in space group I4/mmm, lies 17 meV per atom below the crystal."]}, "run_times": {"this_property": ["r²SCAN single point with electric field gradients (4 atoms, 15,680 k-points): 20 s on 16 vCPUs (Intel Xeon).", "r²SCAN single point with electric field gradients (4 atoms, 6,000 k-points): 16 s on 4 vCPUs (AMD EPYC).", "r²SCAN single point (4 atoms, 3,380 k-points): 18 s on 4 vCPUs (Intel Xeon).", "Together these used 7.6 vCPU-minutes."]}}